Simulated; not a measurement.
{"material": "amorphous Nd₂O₃ on 4H-SiC", "family": "amorphous insulators on GaN and silicon carbide", "design": {"channel": "4H-SiC", "host": "Nd", "guest": null, "share": 0.5, "nitrogen": 0}, "what": "band alignment of amorphous Nd₂O₃ on 4H-SiC(0001)", "method": "The line-up is the mean of 4 stacks in r²SCAN, and the insulator's edges are the median of 5 vibrating cells in dielectric-dependent PBE0. All were quenched with the learned potential PET-MAD. The channel's edges are HSE06's, with spin–orbit coupling. The code is our DFT code, but for the channel's lattice and spin–orbit shift and the permittivity, which are VASP's. The interfaces are abrupt, with no interlayer. A stack has a gap if r²SCAN gives it over 0.3 eV at its one k-point. The others are averaged in, and the barriers are unsound if they are the majority. VASP is version 6.6.1, in our patched build r9 for the channel, and its unpatched build for the permittivity. Stacks and cells of the glass are tested by their structures, with limits of our own, and those that fail are left out of the means. A stack fails if no chain of bonds leads through its insulator, if it holds a molecule of N₂, or if it partly crystallised. A cell of the glass fails for either of the last two reasons, and also counts as partly crystallised if neighbouring cations' bond-order vectors q₆ overlap by over 0.5 on average. One with a bond between two anions is also run in r²SCAN on 2×2×2 k-points, and fails unless it has a gap of at least 0.5 eV there. Any that fail several tests are counted under only one. The method's own check against measurements was made without these tests. The optical permittivity is from r²SCAN in VASP.", "check_against_measurements": {"summary": "Barriers for holes were compared with 18 photoemission values from three groups, mostly of simple oxides on GaN. A change of insulator within one group's values was 0.63 eV off, against 1.03 eV for predicting no change, but among the metal oxides alone it was hardly better than predicting no change. Barriers for electrons failed the same check (1.6 eV off, no better than no change), and oxynitrides, the interface's own dipole and the other properties are unchecked.", "properties": {"barrier for holes": {"bar": "missed, with an error in a change of 0.63 eV, where 0.5 was allowed and predicting no change gives 1.03", "least_change_taken_as_resolved": "0.65 eV"}}, "failed": {"barrier for electrons": "an error in a change of 1.63 eV, against a bar of 0.50 and 1.60 for predicting no change"}}, "known_limit": "Against 12 measured cases on GaN and SiC, ten of this method's conduction edges were within about 0.8 eV, as often high as low. MgO's was about 3 eV too low, and that of an oxide of Al and Ti 1.5 eV too high. So a change in the barrier for electrons between insulators was no better than predicting none. Where our DFT code holds a lanthanide's 4f shell in the core, it uses pslibrary's PAW files with an added f projector. That projector was set by agreement with VASP, so a repeat in VASP isn't wholly independent.", "caveats": ["The learned potential treated Nd as La. DFT has Nd with its 4f shell in the core, so the edges leave out any 4f levels.", "By our own rule, a cell is partly crystallised if its cations' strongest Bragg peak is over half a perfect crystal's. Glassy ones have 0.15 to 0.4 of it, and some lie between.", "The hybrid's gaps of these glasses can miss those of real films by about 2 eV either way. Silica's is 9.9 eV against a measured 8.9 (Afanas'ev and Stesmans, 2000), and MgO's barriers on GaN are 2.3 eV for holes and 0.1 for electrons, against a measured 1.2 and 2.8 (Supardan and colleagues, 2019)."], "percent_of_stacks_with_a_gap": null, "channel_gap_ev": 3.137, "values": {"electron_barrier_ev": null, "hole_barrier_ev": null, "insulator_gap_ev": 4.967, "density_g_cm3": 6.457, "optical_permittivity": 4.087}, "standard_errors_of_sampling": {"electron_barrier_ev": null, "hole_barrier_ev": null, "insulator_gap_ev": 0.089, "density_g_cm3": 0.084, "optical_permittivity": 0.039}, "tests_of_the_structures": {"stacks": {"calculated": 10, "passed": 4, "partly_crystallised": 6}, "cells_of_the_glass": {"calculated": 6, "passed": 5, "partly_crystallised": 1}}, "definitions": "The barrier for holes is the channel's valence edge less the insulator's, and that for electrons is the insulator's conduction edge less the channel's. By our own rule, the glass's valence edge passes over one filled level for every 20 anions, which in oxides usually puts it 0.2 to 0.7 eV under the highest, and with nitrogen can put it further. Its conduction edge passes over up to as many empty levels that are spread over fewer than ten atoms.", "notes_on_the_results": {"why_null": "Values of percent_of_stacks_with_a_gap, electron_barrier_ev and hole_barrier_ev that aren't known to be sound are left out."}, "run_times": ["r²SCAN and HSE06 on the channel's crystal in our DFT code (8 atoms): 8 s on 16 vCPUs (Intel Xeon).", "melt, quench and vibrations of the glass with PET-MAD, 6 runs (95 atoms): 1,860 to 2,078 s each on 4 vCPUs (AMD EPYC).", "r²SCAN relaxation of the glass in our DFT code, 6 runs (95 atoms): 143 to 691 s each on 16 vCPUs (AMD EPYC, Intel Xeon).", "levels of the glass in our DFT code, once with HSE06 and twice with dielectric-dependent PBE0, 6 runs (95 atoms): 255 to 420 s each on 16 vCPUs (AMD EPYC, Intel Xeon).", "melt and quench of the insulator on the channel with PET-MAD, 10 runs (265 atoms): 585 to 1,486 s each on 16 vCPUs (AMD EPYC).", "r²SCAN relaxation of the stack in our DFT code, 10 runs (361 atoms): 249 to 399 s each on 16 vCPUs (AMD EPYC, Intel Xeon)."]}